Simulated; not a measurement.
{"formula": "TiRuAl2", "space_group": "F-43m", "property": "Pockels effect", "method": {"name": "r²SCAN perturbation theory for χ⁽²⁾, the Raman tensors, the Born charges and the vibrations at Γ, in a clamped cell at 0 K and at low optical frequency", "program": "The DFT code, with our own scripts for combining those by Veithen, Gonze and Ghosez's formula", "known_error": "The error of these figures isn't known, since our tests against measurement counted no such run."}, "notes": ["A direction in square brackets is a lattice vector's.", "The remaining notes are on the crystal's structure and ground state.", "In an intermetallic compound, boride, carbide or silicide of a transition metal, the gap in r²SCAN can be too wide as well as too narrow."], "caution": "Some of these results are doubtful; see the notes after them.", "structure": {"cell": {"a": 6.117}, "sites": [["Ti", "4a", 0, 0, 0], ["Ru", "4c", 0.25, 0.25, 0.25], ["Al", "4b", 0.5, 0.5, 0.5], ["Al", "4d", 0.75, 0.75, 0.75]], "relaxed_in": "r²SCAN", "starting_structure": "a calculated one from the Open Quantum Materials Database"}, "values": {"largest_r_pm_per_V": null, "largest_n3r_pm_per_V": null, "largest_n3r_over_the_permittivity_along_the_field_pm_per_V": null}, "ground_state": {"method": "r²SCAN", "program": "dft", "energy_above_hull_meV_per_atom": 67, "magnetic_order": "none"}, "notes_on_the_results": {"notes": ["This run failed a check, so its figures are only in these notes, as calculated, and aren't given as values. In r²SCAN the least direct gap is only 0.62 eV, under our limit of 0.7 eV, below which a response of third order depends strongly on the gap, and may not be converged.", "The electrons' response keeps r²SCAN's own gap, which is about 0.6 eV on its k-mesh, though a mesh can miss the band edges. The cell is clamped, as above its acoustic resonances, so the part that a piezoelectric strain adds is left out.", "r in pm/V, with its electrons' and its ions' parts in brackets, and x, y and z along a, b and c: r₄₁ = +0.95 (+0.85, +0.10), and symmetry gives the rest.", "The largest coefficient for any polarisation of the light and direction of the field is 1.10 pm/V, for light polarised along [111] and a field along [111]. The clamped permittivity along that field is 54.9.", "Of that coefficient, taken as positive, the electrons give +0.98 pm/V and the ions +0.12. The ions' largest parts come from the vibrations at 293 cm⁻¹ (+0.09 pm/V, with its kinetic energy 55% on Al and 45% on Ti) and 192 cm⁻¹ (+0.03 pm/V, with 48% on Ru, 35% on Al and 17% on Ti).", "The electrons' refractive index n at low frequency is 5.158. A field E changes the refractive index n by −n³rE/2.", "The product n³r reaches 151 pm/V, for about the same light and field as r.", "The ratio of n³r to the clamped permittivity along the field reaches 2.75 pm/V, for about the same light and field as r."]}, "run_times": {"this_property": ["r²SCAN DFPT Raman tensors and χ⁽²⁾ with their ground state (4 atoms, 6×6×6 k-mesh, 10×10×10 k-mesh for the density and further k-points of its own for the field's response): 3.9 min on 16 vCPUs (Intel Xeon).", "r²SCAN DFPT Γ-point phonons, permittivity and Born charges with their ground state (4 atoms, 9×9×9 k-mesh, further k-points of its own for the field's response): 63 s on 4 vCPUs (Intel Xeon).", "Together these used 67 vCPU-minutes."]}}